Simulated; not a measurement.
{"formula": "Sr8Rh2Pd", "space_group": "P-1", "property": "relaxed structure and formation energy", "method": {"name": "r²SCAN", "program": "dft", "known_error": "On alloys and other crystals with few anions or none in our tests, it missed measured formation enthalpies by 0.05 eV per atom and volumes by 1.5% on average. Its competing phases and elements may have used any of our builds. Put on one zero, their energies agreed within 0.13 meV per atom in nine of ten, but about one magnetic run in fifty ended in another state."}, "notes": ["A learned potential took the relaxation's first steps, and DFT finished it. No distortion of lower symmetry was looked for, except any that an order of spins or orbitals brings, so the crystal may be unstable against one.", "The hull is built from a list of measured and predicted phases of these elements, in the same method. Most of those were relaxed by a learned potential and then loosely by DFT, which in a few left the potential's cell as it was.", "In our tests the cohesive energies of 22 transition metals missed by 0.4 eV per atom on average, and a compound carries its elements' errors in proportion.", "The states at the Fermi level are averaged over about 0.1 eV.", "A label such as Sr1 counts that element's sites, in the structure's order.", "The formation energy is relative to fcc Sr (ferromagnetic in r²SCAN, unlike the real metal; the moments lower that metal by about 8 meV per Sr atom), fcc Rh and fcc Pd (ferromagnetic in r²SCAN, unlike the real metal; the moments lower that metal by about 10 meV per Pd atom).", "Our list of phases has no other structure of this formula, so none was compared."], "caution": "Some of these results are doubtful; see the notes after them.", "values": {"formation_energy_eV_per_atom": -0.21, "energy_above_hull_meV_per_atom": 51, "cohesive_energy_eV_per_atom": 2.88, "band_gap_eV": 0.0, "states_at_fermi_level_per_eV_per_atom": 0.56, "unenhanced_sommerfeld_coefficient_mJ_per_K2_per_mol_of_atoms": 1.32, "density_g_per_cm3": 3.8, "volume_Å3_per_atom": 40.27, "magnetic_order": "ferromagnetic", "kind_of_order_is_decided_in_this_method": false, "net_moment_μB_per_formula_unit": 0.8, "dimensions_of_bonding": 3, "is_polar": false, "nearest_neighbours_Å": {"Rh–Rh": 2.64, "Sr–Rh": 2.92, "Sr–Pd": 3.01}, "neighbours": {"Sr1": "2 Rh at 2.97 and 3.35 Å, 1 Pd at 3.07 Å and 1 Sr at 3.74 Å", "Sr2": "1 Pd at 3.04 Å and 1 Rh at 3.04 Å (Pd–Sr–Rh 138°)", "Sr3": "1 Rh at 3.01 Å, 1 Pd at 3.01 Å (Rh–Sr–Pd 111°) and 1 Sr at 3.74 Å", "Sr4": "3 Rh (1 at 2.92, 1 at 3.31 and 1 at 3.63 Å)", "Rh": "1 Rh at 2.64 Å and 7 Sr at 2.92 to 3.63 Å", "Pd": "6 Sr (2 at 3.01, 2 at 3.04 and 2 at 3.07 Å) [octahedron, angles 76 to 104°]"}, "lowest_mixture_of_other_formulas": [{"formula": "Sr4Rh", "space_group": "Cmce", "share_of_atoms": 0.455, "formation_energy_eV_per_atom": -0.169, "structure_is_from": "OQMD"}, {"formula": "Sr5Rh2", "space_group": "C2/c", "share_of_atoms": 0.318, "formation_energy_eV_per_atom": -0.195, "structure_is_from": "Alexandria"}, {"formula": "Sr3Pd2", "space_group": "R-3", "share_of_atoms": 0.227, "formation_energy_eV_per_atom": -0.538, "structure_is_by_analogy": true}], "energy_above_that_mixture_meV_per_atom": 51}, "structure": {"cell": {"a": 6.675, "b": 8.069, "c": 8.497, "alpha": 78.14, "beta": 88.51, "gamma": 81.51}, "sites": [["Sr", "2i", 0.199, 0.1911, 0.7008], ["Sr", "2i", 0.2248, 0.1593, 0.2231], ["Sr", "2i", 0.2668, 0.6592, 0.0846], ["Sr", "2i", 0.3141, 0.666, 0.5823], ["Rh", "2i", 0.1398, 0.4543, 0.3982], ["Pd", "1a", 0, 0, 0]], "relaxed_in": "r²SCAN", "before_relaxation": {"source": "a calculated one from the Alexandria database", "space_group": "P-1", "cell": {"a": 6.591, "b": 8.102, "c": 8.505, "alpha": 78.1, "beta": 89.42, "gamma": 81.81}, "sites": [["Sr", "2i", 0.2015, 0.192, 0.703], ["Sr", "2i", 0.2306, 0.1507, 0.2291], ["Sr", "2i", 0.2645, 0.6548, 0.079], ["Sr", "2i", 0.3146, 0.6675, 0.5806], ["Rh", "2i", 0.1395, 0.4522, 0.3917], ["Pd", "1a", 0, 0, 0]]}}, "notes_on_the_results": {"notes": ["The magnetic order is undecided, since a rougher run with opposed spins, which are slight within the atomic spheres, ended near or below parallel spins and wasn't followed up. DFT often gives a metal weak moments that the real one lacks, so this one's may not be real."]}, "run_times": {"relaxation_and_ground_state": ["The learned potential PET-MAD, first guess at the structure, which DFT may not use (11 atoms): 17 s on 4 vCPUs (AMD EPYC).", "r²SCAN single point (11 atoms, 24 k-points, spin-polarised): 55 s on 4 vCPUs (Intel Xeon).", "r²SCAN single point, 10 runs (light settings): from 9 s (11 atoms, 90 k-points) to 4.1 min (22 atoms, 48 k-points, spin-polarised) on 16 vCPUs (AMD EPYC), summing to 13 min.", "r²SCAN relaxation, 3 runs (11 atoms): from 44 s (216 k-points, 4 steps) to 2.2 min (216 k-points, spin-polarised, 3 steps) on 16 vCPUs (AMD EPYC), summing to 4.8 min.", "r²SCAN single point with band energies (11 atoms, 216 k-points, bands at 286 k-points, spin-polarised): 2.5 min on 16 vCPUs (AMD EPYC).", "Together these used 5.5 vCPU-hours."]}}